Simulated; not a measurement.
{"formula": "EuMn4Al8", "space_group": "I4/mmm", "property": "plasma frequency and Fermi velocity", "method": {"name": "r²SCAN", "program": "The DFT code and BoltzTraP2 26.3.1", "known_error": "In our tests on 28 metals, its plasma frequencies missed the measured ones by 13% in the median and were mostly too high, most of all in the magnets Fe and FeSn, at 1.7 and 2.6 times the measured."}, "notes": ["BoltzTraP2 interpolated the bands from 265 irreducible k-points. The sums over the Fermi surface are at 300 K, without spin–orbit coupling. The plasma frequency is Drude's, unscreened. All electrons are taken to have one mean free path λ, which isn't calculated. Correlations that make electrons heavier are left out.", "These are the figures of the magnetic order that is given, and can change much with that order.", "The remaining notes are on the crystal's structure and ground state.", "r²SCAN puts Eu's filled 4f levels too high, which narrows the gap of a compound of divalent Eu or closes it, and its volume can be 5% too small. It also binds trivalent Eu too weakly, by about 0.6 eV for each Eu atom beyond its usual error, in our test against measurement.", "r²SCAN can give a metal moments that are too large, or that the real one lacks, and can choose the wrong order."], "caution": "The crystal's structure or ground state is in some doubt; see the notes after the results.", "structure": {"cell": {"a": 8.912, "c": 5.228}, "sites": [["Eu", "2a", 0, 0, 0], ["Mn", "8f", 0.25, 0.25, 0.25], ["Al", "8i", 0.3437, 0, 0], ["Al", "8j", 0.272, 0.5, 0]], "relaxed_in": "r²SCAN", "starting_structure": "a calculated one from the Open Quantum Materials Database"}, "values": {"plasma_frequency_eV": 3.65, "rms_fermi_velocity_1e5_m_per_s": 4.03, "resistivity_times_mean_free_path_1e-16_ohm_m2": 17.6, "lowest_plasma_frequency_eV": 3.64, "highest_plasma_frequency_eV": 3.65, "resistivity_times_mean_free_path_along_best_axis_1e-16_ohm_m2": 14.7, "resistivity_times_mean_free_path_along_worst_axis_1e-16_ohm_m2": 19.6, "spin_polarisation_of_current_percent": 28}, "ground_state": {"method": "r²SCAN", "program": "dft", "energy_above_hull_meV_per_atom": 12, "magnetic_order": "ferrimagnetic", "kind_of_order_is_decided_in_this_method": false}, "notes_on_the_results": {"notes": ["The plasma frequency is 3.65 eV in the ab plane and 3.64 along c, with a root mean square of 3.65.", "The resistivity times λ is 19.6 × 10⁻¹⁶ Ω m² in the ab plane and 14.7 along c, with a harmonic mean of 17.6.", "The mean plasma frequency is 2.92 eV for the majority spin and 2.19 eV for the minority spin, which add in squares. In these sums the two spins have 0.12 and 0.38 states per eV and atom, with root-mean-square velocities of 6.51 and 2.78 × 10⁵ m/s. With one relaxation time, the current's spin polarisation is 28%, in favour of the majority spin.", "The remaining notes are on the crystal's structure and ground state.", "The magnetic order is undecided, since the lowest states are too close to rank with confidence.", "A non-collinear magnetic order, of which none was calculated, is likely to be lower."]}, "run_times": {"this_property": ["r²SCAN single point with band energies, 5 runs (13 atoms, 648 k-points, spin-polarised): from 19 s (bands at 46 k-points) to 43 s (bands at 320 k-points) on 16 vCPUs (AMD EPYC), summing to 2.4 min.", "BoltzTraP2, band interpolation and Boltzmann transport, 3 runs (13 atoms): from 9 s (18 bands, 46 irreducible k-points) to 13 s (19 bands, 265 irreducible k-points) on 4 vCPUs (AMD EPYC), summing to 33 s.", "Together these used 41 vCPU-minutes."]}}